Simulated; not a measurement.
{"formula": "LaHfGe", "space_group": "I4/mmm", "property": "electric field gradients and quadrupole couplings", "method": {"name": "r²SCAN", "program": "dft", "known_error": "In our tests on 74 crystals, none a known magnet or with a U, 83 quadrupole couplings lay typically 10% from the measured ones, but small ones can be far off, and in four salts with nearly degenerate d orbitals Fe's Mössbauer splittings were mostly 1.6 to 3 times too large."}, "notes": ["The gradients are for atoms at rest. Vzz is the tensor's principal value of largest size. A coupling is the size of eQVzz/h, for the isotope's tabulated quadrupole moment Q (Stone, IAEA, INDC(NDS)-0833, 2021).", "Spin–orbit coupling is left out, which can move the gradients at and beside Hf. In our tests it moved some heavy elements' by next to nothing, and Bi's in Bi₂Se₃ by over half.", "The gradients are those of the magnetic state, whose order, uneven filling of the orbitals or slight distortion can give a site a gradient or an asymmetry that the structure's symmetry forbids. Where it makes a site's atoms differ, the largest is given. An NQR line leaves out the hyperfine field of that order, which would split it.", "The remaining notes are on the crystal's structure and ground state.", "r²SCAN can give a metal moments that are too large, or that the real one lacks, and can choose the wrong order."], "caution": "Some of these results are doubtful; see the notes after them.", "values": {"sites": {"La": {"Vzz_1e21_V_per_m2": -0.85, "asymmetry": 0.0, "Vzz_axis": "along c (towards a neighbouring Ge)", "isotope": "139La", "quadrupole_coupling_size_MHz": 4.23, "highest_NQR_line_MHz": 0.906}, "Hf": {"Vzz_1e21_V_per_m2": 5.5, "asymmetry": 0.48, "isotope": "177Hf", "quadrupole_coupling_size_MHz": 448, "highest_NQR_line_MHz": 93.7}, "Ge": {"Vzz_1e21_V_per_m2": -0.18, "asymmetry": 0.0, "isotope": "73Ge", "quadrupole_coupling_size_MHz": 0.834, "highest_NQR_line_MHz": 0.139}}}, "structure": {"cell": {"a": 4.277, "c": 16.809}, "sites": [["La", "4e", 0, 0, 0.1763], ["Hf", "4c", 0, 0.5, 0], ["Ge", "4e", 0, 0, 0.3845]], "relaxed_in": "r²SCAN", "starting_structure": "a calculated one from the Alexandria database"}, "ground_state": {"method": "r²SCAN", "program": "dft", "energy_above_hull_meV_per_atom": 64, "magnetic_order": "ferromagnetic"}, "notes_on_the_results": {"notes": ["At Hf and Ge, a coarser mesh of k-points may change the gradient by up to a quarter, or by 0.04 × 10²¹ V/m² where it is small."]}, "run_times": {"this_property": ["r²SCAN single point with electric field gradients, 2 runs (6 atoms, spin-polarised): 34 s (1,600 k-points) and 67 s (2,700 k-points) on 16 vCPUs (AMD EPYC)."]}}